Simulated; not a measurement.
{"formula": "SrZn6Al4", "space_group": "P-6m2", "property": "Bader charges", "method": {"name": "r²SCAN, with Bader's analysis of the density", "program": "our DFT code", "known_error": "In our tests on over 100 crystals, our DFT code's and VASP's mean charges of an element differed by 0.01 e in the median, and by about 0.3 e at most, in perchlorates, where our DFT code's match a calculation with all the electrons."}, "notes": ["Sites are numbered by element in the order of the structure's list, and are given only where an element's atoms differ by 0.05 e or more.", "A Bader charge is not an oxidation state: in a salt it's usually smaller, and in an alloy it also counts how the atoms share the space.", "Our own script averages the atoms' charges, and gives any maximum of the density on a bond between two like atoms of a non-metal or metalloid to those atoms.", "Electrons between the atoms, as in an electride, count as an atom's unless the density has a maximum there."], "structure": {"cell": {"a": 7.302, "c": 4.276}, "sites": [["Sr", "1a", 0, 0, 0], ["Zn", "3j", 0.537, 0.463, 0], ["Zn", "3k", 0.2058, 0.7942, 0.5], ["Al", "1c", "1/3", "2/3", 0], ["Al", "3k", 0.7938, 0.2062, 0.5]], "relaxed_in": "r²SCAN", "starting_structure": "a calculated one from the Alexandria database"}, "values": {"mean_charges_e": {"Sr": 1.35, "Zn": -0.55, "Al": 0.48}, "charges_of_unlike_sites_e": {"Al1": 0.65, "Al2": 0.43}, "mean_basin_volumes_Å3": {"Sr": 19.4, "Zn": 19.5, "Al": 15.2}}, "ground_state": {"method": "r²SCAN", "program": "our DFT code", "energy_above_hull_meV_per_atom": 121, "magnetic_order": "none"}, "run_times": {"this_property": ["Our DFT code, r²SCAN single point with Bader charges (11 atoms, 588 k-points): 28 s on 4 vCPUs (AMD EPYC)."]}}